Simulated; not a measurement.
{"step": "NiCl2* → NiCl* + Cl*", "covered_by": "H*, 12 in the cell, or 12.8 a nm²", "face": "NiAl(110)", "about": "Part of a network of reactions for the thermal atomic layer deposition of NiAl on itself. The slab was cut from the crystal at rev-vdW-DF2's lattice (a = 2.881 Å), and is 6.2 Å thick, with its lowest 50% of atoms held and Al and Ni outermost. In rev-vdW-DF2 it had the lowest surface energy of 8 endings of 5 low-index faces that aren't polar, each in its smallest cell, at chemical potentials midway between those of the film's equilibria with its two neighbouring solids. In rev-vdW-DF2's tests of this slab with Cl, CO and an adatom, a finer k-mesh than the energies' moved an energy of adsorption by up to 0.02 eV (1.2%), a wider cell (where the site was the same) by 0.01 eV (1.1%), and more held layers by 0.04 eV (2.9%), where the percentages are of those energies' mean size.", "method": "Plane-wave PAW DFT in our DFT code. rev-vdW-DF2 made the structures and vibrations, from starts that learned potentials proposed, and r²SCAN+rVV10, optB88-vdW and RPBE are single points on those structures. optB88-vdW is close kin to rev-vdW-DF2, so their agreement shows little. RPBE has no dispersion, so it binds large fragments too weakly, to the slab and to each other. A star marks what is adsorbed. Energies are electronic, with no zero-point energy unless they say so. PET-MAD ran with D3 dispersion. The slab is Al32Ni32, with its lowest 32 atoms held, in a cell of 0.94 nm² by 22.5 Å, with a dipole correction. Its k-mesh is 2×2 shifted for structures and 3×3 for energies, which are extrapolated from a Gaussian smearing of 0.2 eV. Each energy had a search for lower electronic states. rev-vdW-DF2's also tested for a magnet, and the other methods have spin only where it found one. In a bond or a structure the slab's atoms are marked (s) and the layer's (l), and z is from the slab's highest atom under the layer alone. Atoms count as bonded within 1.22 times the sum of their covalent radii plus 0.1 Å, and hollows of different stacking aren't told apart. Wavenumbers are with the slab held still, so by the reduced mass the stretch of a bond to one of its atoms is too low, by up to about half where that atom is much the lighter. The layer is held still too, so the stretch of a heavy atom's bond to one of its light atoms can be several times too low. The layer's copies are spectators, and whatever the equation names is added to them. Every structure has that same count, which stay whole on the slab but are arranged anew, and its energy is taken against the layer alone, as its own search arranged it, which needn't be the lowest way. What is added can squeeze the spectators into the rest of a small cell, which can cost more than on a wide face at this coverage. Only a metal atom that is added, bare or in a complex, may bond to spectators, and not if one of its ligands is their like. Any other bond to one counts as another species, and so as another step. Whether such a layer would form, or last at a process's temperature, isn't tested here. Each reactant and product is at its lowest found, in a cell of its own with the whole layer. But NiCl2* was sought by landing the free molecule, so a lower form may lie behind a barrier. A path may pass through such a form, and the values still count from the given one.", "the_layer_alone_in_rev-vdW-DF2": {"copies_by_their_bonds": {"H to 1 Al and 2 Ni": 6, "H to 1 Al and 1 Ni": 4, "H to 2 Al and 1 Ni": 2}}, "search": "The learned potential PET-MAD began 18 scans and 40 guesses with the bonds half made, tried tops in 96 further arrangements of the spectators, and refined the lowest. DFT tried 3 of its lowest paths, and a lower one may exist. Moves between sites, of the spectators too, are taken to be faster than the step.", "known_errors": ["Against 15 barriers of small molecules on Ru, Rh, Ir and NiAl, derived from measurements (three are those of functionals that match molecular beams, one of them RPBE), the mean absolute error was 0.41 eV (46% of the mean size) in rev-vdW-DF2, 0.50 (55%) in r²SCAN+rVV10, 0.35 (39%) in optB88-vdW and 0.16 (18%) in RPBE. On average rev-vdW-DF2 put the 7 from the gas 0.56 eV (77%) too low, the 5 splittings on the surface 0.29 eV (31%) too low and the 3 recombinations 0.28 eV (22%) too high. In rev-vdW-DF2, 29 differences between them of over 0.2 eV (0.87 on average) were 58% off, and 86% had the right sign. So rev-vdW-DF2 missed our pass mark (0.2 eV and 25%, with differences under 50% off and 85% right in sign). RPBE met it. Trends between faces are barely tested. No measured case had a halogen, a precursor or a large ligand, or was on Mo or a silicide.", "In all 26 whole reactions that were checked against tabulated enthalpies (of metal halides, carbonyls and RuO₄), all four methods put the way from the gaseous precursor to the film too far uphill, by a mean 1.6 to 1.9 eV a molecule (47% to 57% of the mean size). Their spread doesn't show this error, and how it's shared among the steps is unknown.", "That check is of clean faces. Among spectators only two values were checked, water's binding among O on Ru and CO's barrier to burning among O on Rh (with 0.44 of a layer, against the measured 0.5), and the mean absolute error was 0.18 eV (20% of the mean size) in rev-vdW-DF2, 0.33 (37%) in r²SCAN+rVV10, 0.18 (21%) in optB88-vdW and 0.27 (30%) in RPBE. These are too few for a pass.", "A lower arrangement may exist. A fragment that is no step's reactant has seldom had such a start.", "Of 161 random states and tops on covered faces, a search twice as long from another seed found one lower by over 0.1 eV for 29 (18%), by 1.12 eV at most, and only a higher one for 25. It found one for 1 of the 2 that had none.", "In 14 random cases with no spin in the narrower cells, VASP's r²SCAN+rVV10 gave the saddles' heights over their two ends within 0.008 eV of this program's on average (1.0% of their mean size), and 0.04 eV at worst."], "outcome": "The top is a saddle that was converged on DFT's forces, with a negative curvature along its mode. DFT relaxations from its two sides gave the structures before and after it. Those could stop at 0.05 eV/Å, so either may be a shelf and no true minimum.", "top_above_the_reactants_eV": {"covered": {"rev-vdW-DF2": 0.46, "r²SCAN+rVV10": 0.5, "optB88-vdW": 0.46, "RPBE": 0.39, "range": "0.11 eV, 24% of their mean size (0.04 eV without RPBE)"}, "clean": {"rev-vdW-DF2": 0.23, "r²SCAN+rVV10": 0.2, "optB88-vdW": 0.23, "RPBE": 0.37}}, "top_above_the_free_molecule_eV": {"covered": {"rev-vdW-DF2": -2.61, "r²SCAN+rVV10": -2.26, "optB88-vdW": -2.6, "RPBE": -1.41, "range": "1.20 eV, 54% of their mean size (0.35 eV without RPBE)", "signs": "agree"}, "clean": {"rev-vdW-DF2": -2.87, "r²SCAN+rVV10": -2.56, "optB88-vdW": -2.86, "RPBE": -1.63}}, "top_above_the_products_eV": {"covered": {"rev-vdW-DF2": 0.61, "r²SCAN+rVV10": 0.71, "optB88-vdW": 0.52, "RPBE": 0.56, "range": "0.19 eV, 32% of their mean size (0.19 eV without RPBE)"}, "clean": {"rev-vdW-DF2": 0.09, "r²SCAN+rVV10": 0.09, "optB88-vdW": 0.08, "RPBE": 0.12}}, "reaction_energy_eV": {"covered": {"rev-vdW-DF2": -0.16, "r²SCAN+rVV10": -0.22, "optB88-vdW": -0.07, "RPBE": -0.17, "range": "0.15 eV, 97% of their mean size (0.15 eV without RPBE)", "signs": "agree"}, "clean": {"rev-vdW-DF2": 0.14, "r²SCAN+rVV10": 0.11, "optB88-vdW": 0.15, "RPBE": 0.25}}, "rise_of_the_top_from_the_clean_face_eV": {"rev-vdW-DF2": 0.26, "r²SCAN+rVV10": 0.3, "optB88-vdW": 0.26, "RPBE": 0.22, "range": "0.08 eV, 31% of their mean size (0.04 eV without RPBE)", "signs": "agree"}, "entrance": "PET-MAD pressed the molecule through the layer onto the slab and lifted it off in several ways, and DFT relaxed only the highest point of the lowest one or two, with the height of its centre held and springs that keep its bonds from stretching far, which can raise it. A point whose layer then moved by over 0.8 Å is passed over, so the easiest way in may be lower. It lay 2.6 Å from the slab, and at -0.91 eV against the free molecule in rev-vdW-DF2. So no clear barrier over the gas was seen, but the potential may hide one further in. In rev-vdW-DF2 it takes 0.5 eV/Å to hold it there, so it's on a steep slope, and the top lies elsewhere.", "rates": {"about": "By transition-state theory, at kT/h over the highest in free energy of the top and the two sides, with no tunnelling, diffusion or count of equivalent paths. Where two fragments meet, a constant is per site, and is to be multiplied by both coverages. The adsorbate's atoms vibrate harmonically on a rigid slab, with imaginary modes and those under 50 cm⁻¹ raised to that, which understates the entropy of what is loosely bound. They leave out the layer's own vibrations and the entropy of its arrangements.", "°C": [200, 300, 400], "forward": {"rev-vdW-DF2_zero_point_change_to_the_top_eV": -0.01, "rev-vdW-DF2_prefactor_over_the_top_at_300_°C_per_s": "7.0e+12", "log10_rate_constant_per_s": {"rev-vdW-DF2": [8.1, 8.9, 9.5], "r²SCAN+rVV10": [7.7, 8.6, 9.2], "optB88-vdW": [8.1, 8.9, 9.5], "RPBE": [8.8, 9.5, 10.0], "range": [1.1, 0.9, 0.8], "range_without_RPBE": [0.4, 0.3, 0.3]}}, "backward": {"rev-vdW-DF2_zero_point_change_to_the_top_eV": -0.01, "rev-vdW-DF2_prefactor_over_the_top_at_300_°C_per_s": "7.0e+12", "log10_rate_constant_per_s": {"rev-vdW-DF2": [6.5, 7.6, 8.4], "r²SCAN+rVV10": [5.4, 6.7, 7.6], "optB88-vdW": [7.4, 8.4, 9.1], "RPBE": [7.0, 8.0, 8.8], "range": [2.0, 1.7, 1.5], "range_without_RPBE": [2.0, 1.7, 1.5]}}, "from_the_gas": {"about": "Of an ideal gas that is trapped at every collision, and then either leaves or takes this step, on 15 sites a nm². It assumes a free way to where the path begins, which may be a ready hole in the layer, so the real chance may be orders of magnitude lower.", "collisions_per_site_and_s_at_10_Pa": [7100.0, 6400.0, 5900.0], "log10_chance_per_collision_if_the_way_in_is_free": {"rev-vdW-DF2": [0.0, 0.0, 0.0], "r²SCAN+rVV10": [0.0, 0.0, 0.0], "optB88-vdW": [0.0, 0.0, 0.0], "RPBE": [0.0, 0.0, 0.0], "range": [0.0, 0.0, 0.0], "range_without_RPBE": [0.0, 0.0, 0.0]}}}, "in_rev-vdW-DF2": {"apart": {"NiCl2*": "Ni to 1 Al and 2 Ni; Cl to 1 Al (×2); Ni to a spectator's H (×2)", "NiCl*": "Ni to 2 Al and 2 Ni; Cl to 1 Al; Ni to a spectator's H (×3)", "Cl*": "Cl to 2 Al"}, "along_the_path": {"before": {"eV_against_the_top_on_the_structures_mesh": -0.12, "parting_Ni1–Cl3_Å": 2.28, "bonded": "Ni to 2 Al and 2 Ni; Cl to 1 Al (×2); Ni to a spectator's H"}, "top": {"eV_against_the_top_on_the_structures_mesh": 0.0, "parting_Ni1–Cl3_Å": 3.13, "bonded": "Ni to 2 Al and 2 Ni; Cl to 1 Al (×2); Ni to a spectator's H"}, "after": {"eV_against_the_top_on_the_structures_mesh": -0.06, "parting_Ni1–Cl3_Å": 3.39, "bonded": "Ni to 2 Al and 2 Ni; Cl to 1 Al; Cl to 1 Al and 1 Ni; Ni to a spectator's H"}}, "at_the_top": {"bonds_to_the_slab_Å": {"Ni1–Al(s)": [2.43, 2.44], "Ni1–Ni(s)": [2.47, 2.47], "Cl2–Al(s)": [2.51], "Cl3–Al(s)": [2.26]}, "own_bonds_Å": {"Ni1–Cl2": 2.15}, "bader_charge_e": -1.48, "bader_charges_e": {"Ni1": -0.1, "Cl2": -0.63, "Cl3": -0.74}, "work_function_eV": {"the_layer_alone": 4.63, "with_it": 5.11}, "wavenumbers_cm-1": "51 68 88 114 119 191 200 249 358", "to_the_nearest_spectators_Å": ["Ni1–H(l) 1.53", "Cl3–H(l) 2.91", "Ni1–H(l) 3.03"], "structure_Å": "Ni1 0.00 0.00 1.42; Cl2 1.08 -1.60 2.36; Cl3 -3.05 -0.29 2.05; Al(s) -1.43 1.16 -0.18; Al(s) 1.58 -1.12 -0.05; Ni(s) 1.12 1.35 -0.31; Ni(s) -0.92 -1.35 -0.43; Al(s) -3.39 -1.14 -0.01; H(l) 0.03 1.48 1.02; H(l) -3.59 -2.91 0.92; H(l) -1.30 -2.63 0.66"}}, "doubts": ["Some of these results are doubtful; see the notes after them."], "notes_on_the_results": {"doubts": ["On a rigid slab the saddle has no imaginary mode, so its lowest one is left out of the rates."]}, "run_times": ["a search for a fragment's layers with the learned potential PET-MAD (86 atoms): 990 s on 16 vCPUs (AMD EPYC).", "anneals by molecular dynamics, and relaxations with a learned potential, and not DFT (76 atoms): 105 s on one shared H100.", "relaxations with a learned potential, and not DFT (76 atoms): 1 s on one shared H100.", "rev-vdW-DF2 relaxation of a slab in our DFT code, 5 runs (76 atoms): 22 to 92 s each on 16 vCPUs (AMD EPYC, Intel Xeon).", "rev-vdW-DF2 single point on a slab in our DFT code, with a search for lower electronic states, 3 runs (76 to 79 atoms): 38 to 525 s each on 16 vCPUs (AMD EPYC, Intel Xeon).", "a search for a fragment's poses with the learned potential PET-MAD (67 atoms): 563 s on 16 vCPUs (AMD EPYC).", "a search for a step's saddles with the learned potential PET-MAD, 2 runs (67 to 79 atoms): 352 to 1,161 s each on 16 vCPUs (AMD EPYC, Intel Xeon).", "a search for a fragment's poses among spectators with the learned potential PET-MAD (79 atoms): 686 s on 16 vCPUs (Intel Xeon).", "rev-vdW-DF2 search for a saddle and its ends in our DFT code, with the learned potential PET-MAD choosing the steps (79 atoms): 839 s on 16 vCPUs (Intel Xeon).", "r²SCAN+rVV10 single point on a slab in our DFT code, with a search for lower electronic states, 2 runs (76 to 79 atoms): 59 to 118 s each on 16 vCPUs (AMD EPYC, Intel Xeon).", "optB88-vdW single point on a slab in our DFT code, with a search for lower electronic states, 2 runs (76 to 79 atoms): 21 to 33 s each on 16 vCPUs (AMD EPYC).", "RPBE single point on a slab in our DFT code, with a search for lower electronic states, 2 runs (76 to 79 atoms): 18 to 34 s each on 16 vCPUs (AMD EPYC).", "rev-vdW-DF2 force constants of an adsorbate by finite differences in our DFT code (79 atoms): 947 s on 16 vCPUs (Intel Xeon)."]}